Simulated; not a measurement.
{"formula": "Ba2SrTe3", "space_group": "Immm", "property": "relaxed structure and formation energy", "method": {"name": "r²SCAN+rVV10", "program": "dft"}, "notes": ["A learned potential took the relaxation's first steps, and DFT finished it. No distortion of lower symmetry was looked for, except any that an order of spins or orbitals brings, so the crystal may be unstable against one.", "The values with spin–orbit coupling rest on a further run, with no atom moved. All the others leave it out.", "The hull is built from a list of measured and predicted phases of these elements, in the same method. Most of those were relaxed by a learned potential and then loosely by DFT, which in a few left the potential's cell as it was.", "A label such as Te1 counts that element's sites, in the structure's order.", "The formation energy is relative to bcc Ba, fcc Sr (ferromagnetic in r²SCAN+rVV10, unlike the real metal; the moments lower that metal by about 8 meV per Sr atom) and trigonal Te.", "The gap in r²SCAN+rVV10 is typically 20 to 30% too narrow, by our tests.", "With spin–orbit coupling a gap in r²SCAN+rVV10 is usually too narrow, so it needn't be nearer the real one than the gap without."], "caution": "Some of these results are doubtful; see the notes after them.", "structure": {"cell": {"a": 4.873, "b": 6.917, "c": 14.644}, "sites": [["Ba", "4i", 0, 0, 0.3322], ["Sr", "2a", 0, 0, 0], ["Te", "2d", 0.5, 0, 0.5], ["Te", "4j", 0.5, 0, 0.1593]], "relaxed_in": "r²SCAN+rVV10", "before_relaxation": {"source": "a calculated one from the Alexandria database", "space_group": "Immm", "cell": {"a": 4.921, "b": 6.987, "c": 14.785}, "sites": [["Ba", "4i", 0, 0, 0.3323], ["Sr", "2a", 0, 0, 0], ["Te", "2d", 0.5, 0, 0.5], ["Te", "4j", 0.5, 0, 0.159]]}}, "values": {"formation_energy_eV_per_atom": -2.078, "energy_above_hull_meV_per_atom": 11, "cohesive_energy_eV_per_atom": 4.4, "band_gap_eV": 1.94, "gap_is_direct": false, "least_direct_gap_eV": 2.35, "density_g_per_cm3": 5.01, "volume_Å3_per_atom": 41.14, "magnetic_order": "none", "formation_energy_with_spin_orbit_eV_per_atom": -2.071, "band_gap_with_spin_orbit_eV": 1.68, "least_direct_gap_with_spin_orbit_eV": 2.14, "dimensions_of_bonding": 3, "is_polar": false, "nearest_neighbours_Å": {"Sr–Te": 3.37, "Ba–Te": 3.46}, "neighbours": {"Ba": "6 Te (4 at 3.46 and 2 at 3.51 Å) [BaTe₆ octahedron]", "Sr": "6 Te (4 at 3.37 and 2 at 3.46 Å) [SrTe₆ octahedron]", "Te1": "2 Sr at 3.46 Å and 4 Ba at 3.46 Å", "Te2": "2 Sr at 3.37 Å and 4 Ba (2 at 3.46 and 2 at 3.51 Å)"}, "lowest_mixture_of_other_formulas": [{"formula": "BaTe", "space_group": "Fm-3m", "share_of_atoms": 0.667, "formation_energy_eV_per_atom": -2.114, "structure_is_from": "the Materials Project"}, {"formula": "SrTe", "space_group": "Fm-3m", "share_of_atoms": 0.333, "formation_energy_eV_per_atom": -2.04, "structure_is_from": "the Materials Project"}], "energy_above_that_mixture_meV_per_atom": 11}, "notes_on_the_results": {"notes": ["Through its 6 Te, Ba shares edges with 7 Ba and 5 Sr, and corners with 4 Ba (Ba–Te–Ba 176 to 180°) and 2 Sr. Through its 6 Te, Sr shares edges with 10 Ba and 2 Sr, and corners with 4 Ba and 2 Sr (Sr–Te–Sr 180°).", "Another structure of this formula, one from OQMD in space group P-3m1, lies 5 meV per atom below the crystal, which counts as a tie, and has nearly the same volume.", "No moments survive from a start with parallel spins.", "The band gap is indirect, from Γ to the zone-boundary point k = (0, 0, 1). The least direct gap lies at a point near k = (0, 0, 0.83). Here k is in the reciprocal axes of the conventional cell."], "on_the_method": {"known_error": "On compounds with a large volume per atom in our tests, it missed measured formation enthalpies by 0.06 eV per atom and volumes by 1.7% on average. Its competing phases and elements may have used any of our builds. Put on one zero, their energies agreed within 0.13 meV per atom in nine of ten, but about one magnetic run in fifty ended in another state."}}, "run_times": {"relaxation_and_ground_state": ["The learned potential PET-MAD, first guess at the structure, which DFT may not use (6 atoms): 11 s on 4 vCPUs (AMD EPYC).", "r²SCAN+rVV10 single point, 2 runs (6 atoms): 6 s (24 k-points) and 13 s (48 k-points, spin-polarised) on 4 vCPUs (AMD EPYC).", "r²SCAN+rVV10 relaxation (6 atoms, 48 k-points, 5 steps): 15 s on 4 vCPUs (AMD EPYC).", "r²SCAN+rVV10 relaxation (6 atoms, 160 k-points, 3 steps): 9 s on 16 vCPUs (AMD EPYC).", "r²SCAN+rVV10 single point with band energies, 5 runs (6 atoms, 48 k-points): from 7 s (bands at 10 k-points) to 10 s (bands at 42 k-points) on 4 vCPUs (AMD EPYC), summing to 40 s.", "r²SCAN+rVV10+SOC single point with band energies (6 atoms, 24 k-points, bands at 11 k-points): 13 s on 4 vCPUs (AMD EPYC).", "r²SCAN+rVV10+SOC single point with band energies (6 atoms, 24 k-points, with a search for the band edges over many further k-points): 12 s on 16 vCPUs (AMD EPYC).", "Together these used 12 vCPU-minutes."]}}